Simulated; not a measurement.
{"material": "amorphous Fe₆₂B₁₉Co₁₉", "nominal_atomic_percent": {"B": 19.0, "Co": 19.0, "Fe": 62.0}, "how_its_cells_were_made": "The learned potential PET-OMat-S 1.0 cooled 4 melts of about 100 atoms (starting temperature 2600 to 2700 K) at 72 to 75 K/ps, with its pressure corrected to DFT's, to 45% of their starting temperature, and then to 300 K in a few ps. VASP, in r²SCAN at one k-point, with collinear spin from a ferromagnetic start, then relaxed each glass's atoms and volume at 0 K. So fast a quench leaves more disorder than a real glass has, and the composition may really crystallise or unmix.", "cell": "Number 1 of 4. One cell's values scatter about the glass's.", "atoms_in_the_cell": {"B": 19, "Co": 19, "Fe": 62}, "structure": {"method": "A learned potential's quench, relaxed in r²SCAN by VASP.", "cubic_cell_side_angstrom": 10.173, "positions_angstrom": {"B": [[4.15, 8.18, 2.48], [1.83, 6.12, 2.85], [5.06, 3.58, 7.0], [6.62, 0.83, 7.34], [9.07, 7.5, 4.48], [5.13, 1.61, 4.4], [8.82, 2.23, 2.39], [10.08, 2.99, 1.42], [9.53, 1.71, 8.93], [8.12, 7.6, 1.51], [2.86, 5.51, 1.52], [0.45, 5.32, 6.07], [6.64, 6.11, 8.4], [0.65, 5.53, 9.4], [4.26, 4.51, 1.91], [4.17, 6.48, 5.24], [8.85, 9.06, 8.91], [7.55, 6.79, 7.07], [2.54, 1.53, 6.3]], "Co": [[9.85, 3.68, 9.65], [1.52, 2.21, 9.71], [2.84, 1.93, 4.19], [9.88, 1.18, 0.65], [1.84, 3.53, 5.64], [9.4, 9.45, 5.05], [5.91, 1.13, 0.8], [7.8, 0.61, 9.21], [1.4, 6.65, 7.47], [4.69, 1.49, 6.57], [8.69, 5.92, 5.6], [0.7, 7.39, 5.32], [9.37, 8.97, 0.76], [1.27, 4.35, 7.84], [5.47, 6.91, 6.82], [5.03, 8.23, 4.52], [1.49, 9.6, 4.43], [7.29, 7.98, 5.39], [8.15, 6.35, 3.1]], "Fe": [[2.3, 5.67, 4.98], [2.92, 8.38, 8.83], [7.87, 0.48, 1.83], [6.84, 6.08, 0.71], [0.83, 2.03, 7.48], [1.0, 4.68, 1.34], [8.2, 2.81, 7.89], [5.05, 4.9, 8.81], [4.36, 2.44, 2.43], [2.97, 10.01, 2.58], [2.9, 0.55, 8.2], [6.72, 2.49, 5.88], [5.03, 9.23, 6.8], [1.73, 9.88, 0.58], [2.56, 4.09, 3.17], [4.09, 6.12, 3.21], [3.7, 1.41, 0.22], [6.81, 8.93, 0.46], [5.87, 2.52, 8.66], [9.49, 3.45, 5.97], [2.74, 5.95, 9.38], [7.87, 4.09, 4.32], [5.31, 0.09, 8.91], [3.69, 10.14, 5.06], [6.13, 7.51, 2.48], [4.52, 6.58, 0.84], [6.84, 4.67, 6.82], [6.11, 4.84, 2.7], [6.17, 5.96, 4.76], [8.56, 1.5, 4.36], [7.17, 8.96, 7.72], [2.67, 7.83, 3.87], [4.3, 9.16, 0.65], [3.68, 5.24, 6.93], [5.33, 7.64, 9.05], [9.5, 6.19, 0.72], [0.64, 1.38, 5.24], [9.25, 5.53, 7.94], [8.45, 4.33, 1.85], [8.11, 7.24, 9.26], [9.31, 8.05, 7.06], [0.22, 7.93, 2.8], [7.97, 8.91, 3.28], [3.03, 7.9, 6.33], [2.28, 7.57, 1.35], [6.62, 0.16, 5.2], [1.91, 2.05, 1.87], [8.86, 0.65, 6.9], [3.24, 3.0, 7.87], [1.26, 9.53, 6.76], [7.91, 2.48, 0.42], [0.49, 7.72, 9.31], [0.12, 0.35, 2.81], [0.38, 10.11, 8.83], [6.67, 2.34, 3.05], [4.65, 3.86, 4.85], [5.48, 10.08, 2.83], [7.57, 4.53, 9.38], [3.27, 3.83, 0.24], [0.26, 3.04, 3.5], [5.78, 3.63, 0.71], [0.09, 5.42, 3.79]]}}, "density": {"method": "The volume that VASP's r²SCAN gave after the learned potential's quench.", "known_error": "Against 31 measured amorphous metals it was 3% high on average, and its root-mean-square error in a change was 9%.", "g_per_cm3": 7.55}}